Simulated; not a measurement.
{"formula": "Pt8GaAl2", "space_group": "Immm", "property": "optical response and colour of a metal", "method": {"name": "r²SCAN", "program": "dft", "known_error": "In our tests on 21 metals, its reflectance near 633 nm missed the measured one by 4 percentage points in the median, but by 19 to 28 in copper, TiN and AuAl₂, and in an earlier test by 38 in VN."}, "notes": ["The spectrum is that of independent particles, without local fields or spin–orbit coupling. The free electrons' damping isn't calculated, but taken as 0.1 eV. The transitions between bands are smeared by 0.1 eV, and their lifetimes, which would smooth peaks and dips, are left out.", "A reflectance is a flat surface's at normal incidence, and the colour is that of its mirror reflection in daylight. They and ε are means over polarisations. The film is free-standing and has that mean ε, and the sunlight is AM1.5G. The sphere is far smaller than the wavelength, and a value for a range is a mean over photon energy.", "The lowest plasmon is taken as the first energy at which ε₁ rises through zero with an ε₂ under 2, or under 5 if that zero is sharp. The strongest peak of energy loss can lie far higher. Over 8 eV ε₁ often grazes zero, so the plasmon can be many eV wide, and another zero could have counted. Its energy hasn't been tested against measurement."], "values": {"unscreened_plasma_energy_of_free_electrons_eV": 4.38, "least_unscreened_plasma_energy_over_polarisations_eV": 4.0, "polarisation_of_plasmon_and_onset": "along a", "lowest_plasmon_eV": 18.56, "interband_onset_eV": null, "reflectance_percent": {"450 nm": 57, "550 nm": 61, "633 nm": 61, "650 nm": 61}, "permittivity_at_633_nm": {"ε1": -4.2, "ε2": 26}, "interband_ε2": {"0.5 eV": 91, "0.75 eV": 61, "1 eV": 43, "1.25 eV": 33, "1.5 eV": 29, "2 eV": 25, "3 eV": 13, "5 eV": 6.3}, "plasmonic_quality_−ε1/ε2_at_633_nm": 0.16, "colour_CIELAB": {"L*": 82, "a*": -1, "b*": 3, "C*": 3}, "sunlight_absorbed_by_an_opaque_piece_percent": 36, "daylight_through_a_10_nm_film_percent": 19, "width_of_hyperbolic_range_eV": 0.0, "absorption_of_a_small_sphere_in_water_um2_per_um3": {"400 to 700 nm": 15, "700 to 1350 nm": 4.4}, "mean_interband_ε2_from_800_to_2500_nm": 49}, "structure": {"cell": {"a": 4.092, "b": 7.197, "c": 11.317}, "sites": [["Pt", "4g", 0, 0.3158, 0], ["Pt", "4i", 0, 0, 0.1363], ["Pt", "8l", 0, 0.2211, 0.3386], ["Ga", "2b", 0, 0.5, 0.5], ["Al", "4j", 0.5, 0, 0.3055]], "relaxed_in": "r²SCAN", "starting_structure": "a calculated one from the Alexandria database"}, "ground_state": {"method": "r²SCAN", "program": "dft", "energy_above_hull_meV_per_atom": 75, "magnetic_order": "none"}, "notes_on_the_results": {"notes": ["The free electrons' plasma energy is 4.38 eV (5.0 along a, 4.0 along b and 4.0 along c). The plasmon is given for light polarised along a, where the crystal conducts best. That polarisation's ε₁ first rises through zero at 1.54 eV, but with an ε₂ of 25 that is too damped to count as a plasmon. The lowest zero that is sharp, or has little loss, is the plasmon at 18.56 eV.", "For light polarised along a, the ε₂ of the transitions between bands is already over 1 at 0.3 eV, the lowest energy that is looked at, so no onset is given. A clear window, in which it stays under 1 just above the plasmon, is looked for only where the plasmon lies under 5 eV.", "At 633 nm, depending on the polarisation, it reflects 60% along a, 58% along b and 65% along c, a contrast of 6 points by the unrounded values.", "The absorption of a small sphere of it in water has no strong, clear peak between 0.5 and 5 eV, but rises to 63 μm² per μm³ by 5 eV. The sphere's plasmon needs ε₁ near −3.5 and a small ε₂.", "From 4.45 eV to 5.26 eV, ε₁ is negative for one polarisation and positive for another, and that is the widest of several such stretches. But to count as hyperbolic it has to be larger in size than ε₂ in both, and no such range is 0.05 eV wide. Within that stretch it comes nearest at 4.92 eV, where ε is −0.54 + 6.2i along a, 0.52 + 6.3i along b and 0.01 + 6.4i along c."]}, "run_times": {"this_property": ["r²SCAN single point with independent-particle optics (11 atoms, 384 k-points, 96-point k-mesh for the optics, 174 bands, k·p interpolation between the k-points): 4.3 min on 4 vCPUs (Intel Xeon)."]}}